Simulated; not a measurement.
{"formula": "SrRhAl5", "space_group": "P4/mmm", "property": "electric field gradients and quadrupole couplings", "method": {"name": "r²SCAN", "program": "dft", "known_error": "In our tests on 74 crystals, 83 quadrupole couplings of various elements lay typically 10% from the measured ones, and within 25% four times in five, though small ones can be far off."}, "notes": ["The gradients are for atoms at rest. Vzz is the tensor's principal value of largest size. A coupling is the size of eQVzz/h, for the isotope's tabulated quadrupole moment Q (Stone, IAEA, INDC(NDS)-0833, 2021). A site's number counts its element's sites in the structure's order."], "caution": "Some of these results are doubtful; see the notes after them.", "values": {"sites": {"Sr": {"Vzz_1e21_V_per_m2": 0.85, "asymmetry": 0.0, "isotope": "87Sr", "quadrupole_coupling_size_MHz": 6.28, "highest_NQR_line_MHz": 1.05}, "Rh": {"Vzz_1e21_V_per_m2": -1.58, "asymmetry": 0.0}, "Al1": {"Vzz_1e21_V_per_m2": 0.78, "asymmetry": 0.0, "Vzz_axis": "along c", "isotope": "27Al", "quadrupole_coupling_size_MHz": 2.77, "highest_NQR_line_MHz": 0.831}, "Al2": {"Vzz_1e21_V_per_m2": 4.02, "asymmetry": 0.52, "Vzz_axis": "at right angles to c", "isotope": "27Al", "quadrupole_coupling_size_MHz": 14.3, "highest_NQR_line_MHz": 4.08}}}, "structure": {"cell": {"a": 4.365, "c": 7.083}, "sites": [["Sr", "1a", 0, 0, 0], ["Rh", "1b", 0, 0, 0.5], ["Al", "1c", 0.5, 0.5, 0], ["Al", "4i", 0, 0.5, 0.3123]], "relaxed_in": "r²SCAN", "starting_structure": "a calculated one from the Alexandria database"}, "ground_state": {"method": "r²SCAN", "program": "dft", "energy_above_hull_meV_per_atom": 172, "magnetic_order": "none"}, "notes_on_the_results": {"notes": ["By Löwdin's projections, Al1's p orbital along the axis of Vzz holds 0.67 electrons, and the two across it 0.70 each on average; Al2's p orbital along the axis of Vzz holds 0.51 electrons, and the two across it 0.73 each on average. These counts move charge from anions to cations, so they compare only between sites with like neighbours, and to about 0.03 electron. In our tests such counts followed large changes of a gradient, but not always those of about 10%.", "At Sr and Rh, a coarser mesh of k-points may change the gradient by up to a quarter, or by 0.04 × 10²¹ V/m² where it is small."]}, "run_times": {"this_property": ["r²SCAN single point with electric field gradients (7 atoms, 2,704 k-points): 7 s on 16 vCPUs (Intel Xeon).", "r²SCAN single point with electric field gradients (7 atoms, 1,440 k-points): 18 s on 4 vCPUs (Intel Xeon).", "r²SCAN single point (7 atoms, 640 k-points): 14 s on 4 vCPUs (Intel Xeon).", "Together these used 4.0 vCPU-minutes."]}}